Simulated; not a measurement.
{"series": "Al(CH3)3Cl* + CoCl* → Al(CH3)2Cl* + Co(CH3)Cl*, on the clean faces of conductors", "what_changes": "the face", "about": "These values are gathered from the members' own records, and the series may have further members that aren't given here. A pair of members is compared in the methods that have both. The methods disagree on it if two put it in opposite orders, each by more than any stated margin, and it's otherwise too close to tell if one is within that margin. Signs are counted likewise. A percentage is null where the mean size is within the margin. Agreement between methods doesn't show that they're right.", "quantities": [{"quantity": "the barrier, as the rise from the reactants to the highest of them, the top and the products, in eV", "methods_and_checks": ["Plane-wave PAW DFT. rev-vdW-DF2 made the structures and vibrations, from starts that learned potentials proposed, and r²SCAN+rVV10, optB88-vdW and RPBE are single points on those structures. optB88-vdW is close kin to rev-vdW-DF2, so their agreement shows little, and RPBE has no dispersion, so it binds large fragments too weakly. A star marks what is adsorbed. Each fragment is alone in its cell on a clean face, where a film that grows is crowded and rough. Energies are electronic, with no zero-point energy unless they say so. Against 15 barriers of small molecules on Ru, Rh, Ir and NiAl, derived from measurements (three are those of functionals that match molecular beams, one of them RPBE), the mean absolute error was 0.41 eV (46% of the mean size) in rev-vdW-DF2, 0.50 (55%) in r²SCAN+rVV10, 0.35 (39%) in optB88-vdW and 0.16 (18%) in RPBE. On average rev-vdW-DF2 put the 7 from the gas 0.56 eV (77%) too low, the 5 splittings on the surface 0.29 eV (31%) too low and the 3 recombinations 0.28 eV (22%) too high. In rev-vdW-DF2, 29 differences between them of over 0.2 eV (0.87 on average) were 58% off, and 86% had the right sign. So rev-vdW-DF2 missed our pass mark (0.2 eV and 25%, with differences under 50% off and 85% right in sign). RPBE met it. Trends between faces are barely tested. No measured case had a halogen, a precursor or a large ligand, or was on Mo or a silicide. In all 26 whole reactions that were checked against tabulated enthalpies (of metal halides, carbonyls and RuO₄), all four methods put the way from the gaseous precursor to the film too far uphill, by a mean 1.6 to 1.9 eV a molecule (47% to 57% of the mean size). Their spread doesn't show this error, and how it's shared among the steps is unknown."], "members": [{"member": "Co(0001)", "note": "On the lowest proposed path DFT couldn't converge this step's saddle, so the barrier is only an estimate, which may be too high or too low. ", "r²SCAN+rVV10": 0.71, "optB88-vdW": 0.51, "RPBE": 0.85}, {"member": "CoAl(110)", "note": "On the lowest proposed path DFT couldn't converge this step's saddle, so the barrier is only an estimate, which may be too high or too low. CoCl* has a moment, but r²SCAN+rVV10 would make the whole slab a magnet. So that method ran without spin, and its energy includes rev-vdW-DF2's change with spin, of -0.49 eV. CoCl* had the program's warning on its electronic state: lower energy magnetic state. Co(CH3)Cl* has a moment, but r²SCAN+rVV10 would make the whole slab a magnet. So that method ran without spin, and its energy includes rev-vdW-DF2's change with spin, of -0.01 eV. The top has a moment, but r²SCAN+rVV10 would make the whole slab a magnet. So that method ran without spin, and its energy includes rev-vdW-DF2's change with spin, of -0.44 eV. The top had the program's warning on its electronic state: unconfirmed state. ", "optB88-vdW": 0.73, "RPBE": 1.07}]}]}